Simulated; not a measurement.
{"formula": "YTaO4", "space_group": "P2/c", "property": "point defect", "of": {"defect": "Mg on Y's site"}, "method": {"name": "r²SCAN supercell at one k-point, searched from several starting structures in PBEsol, corrected for its size, and set against HSE06's band edges", "program": "VASP 6.6.1, with our DFT code for the band edges and the permittivity, and pydefect 0.10.1 for the correction", "known_error": "Twenty-four acceptors' levels were 0.26 eV from measured ones on average, and mostly too deep, and localised holes were up to 0.8 eV too deep; formation energies were 0.5 eV off for Schottky and Frenkel pairs, nearly all in halides, and a like calculation of neutral oxygen vacancies was 0.8 eV off."}, "notes": ["Charges from +3 to −1 were calculated, in a supercell of 72 atoms whose images lie 9.5 Å apart. There, at one mean-value k-point, away from Γ, VASP relaxed 14 defect structures with PBEsol, and then, with r²SCAN, the best at each charge that the defect held. A relaxation stops, often at its first step in the second functional, once it is predicted to gain under 4 meV more in the first or 8 meV in the second, and that gain is counted. One that runs out of steps may have up to 50 meV left. The size correction (after Kumagai and Oba) uses a static permittivity of 13 to 21 by axis.", "The remaining notes are on the crystal's structure and ground state.", "In a wide-gap oxide of Ti, V, Nb, Ta, Mo or W, the gap in r²SCAN is typically 0 to 15% below the measured edge of absorption, by our tests."], "caution": "Some of these results are doubtful; see the notes after them.", "structure": {"cell": {"a": 5.115, "b": 5.459, "c": 5.305, "beta": 96.46}, "sites": [["Y", "2e", 0, 0.234, 0.25], ["Ta", "2f", 0.5, 0.6947, 0.25], ["O", "4g", 0.2512, 0.0841, 0.5994], ["O", "4g", 0.2683, 0.4367, 0.9925]], "relaxed_in": "r²SCAN", "starting_structure": "a measured one from the Crystallography Open Database"}, "values": {"host_band_gap_eV": 5.67, "stable_charges": null, "transition_levels": [{"charges": "+3/+2", "above_valence_band_eV": 0.46, "below_conduction_band_eV": 5.22}, {"charges": "+2/+1", "above_valence_band_eV": null, "below_conduction_band_eV": null}, {"charges": "+1/0", "above_valence_band_eV": null, "below_conduction_band_eV": null}, {"charges": "0/-1", "above_valence_band_eV": 0.94, "below_conduction_band_eV": 4.73, "kind": "hole localised at the defect"}], "formation_energy_with_fermi_level_at_valence_band_top_eV": {"+3": 0.38, "+2": 0.84, "+1": null, "0": 2.38, "-1": 3.33}, "formation_energy_with_fermi_level_in_mid_gap_eV": 0.49, "growth_for_these_energies": {"favours_the_defect": "most", "chemical_potentials_from_elements_at_0_K_eV": {"Mg": -4.99, "Y": -8.66}, "in_equilibrium_with": ["O₂ gas at 1000 K and 1 bar", "solid Mg₄Ta₂O₉ from the Materials Project", "solid MgTa₂O₆ from the Materials Project"]}, "unpaired_electrons": {"+3": 0, "+2": 1, "+1": 0, "0": 1, "-1": 0}, "capture_of_a_carrier": {"charge_before": 0, "captures": "electron", "zero_phonon_line_eV": 4.73, "relaxation_energy_eV": 1.37, "mean_phonon_energy_meV": 57, "huang_rhys_factor": 24.0, "classical_barrier_to_nonradiative_capture_eV": 2.06, "emission_peak_if_radiative_eV": 3.36, "emission_width_at_300_K_eV": 0.74}}, "ground_state": {"method": "r²SCAN", "program": "our DFT code", "energy_above_hull_meV_per_atom": 0, "magnetic_order": "none"}, "notes_on_the_results": {"notes": ["Aligned by the mean electrostatic potential, HSE06's valence-band top lies 0.73 eV below r²SCAN's, and its conduction-band bottom 0.38 eV above r²SCAN's, whose gap is 4.56 eV with the supercell's settings. These values leave out spin–orbit coupling, which narrows the ground state's gap by 0.03 eV. Unless it is said below, a deep level stays put while those edges move, so its depth changes by that edge's shift.", "The charges' crossing (+2/−1) lies 0.83 eV above the valence-band top. At the level (0/−1) the hole is localised on a pair of O that were 2.49 Å apart. Its energy is taken from the orbital that it empties, in the distorted cell with that orbital filled, since r²SCAN would spread it out, and moves with the valence-band top from r²SCAN to HSE06.", "At a charge of −1, it has 6 O at 2.09 to 2.41 Å, where Y had 8 O at 2.29 to 2.52 Å (of which 2 O are now 3.06 Å away), and lies 0.3 Å off the site. At a charge of +2, with one unpaired electron and 86% of the atoms' spin on two O, it has 6 O at 2.03 to 2.49 Å, where Y had 8 O at 2.29 to 2.52 Å (of which 2 O are now 2.64 to 2.78 Å away), and lies 0.5 Å off the site, and one O atom has moved 1.2 Å towards the defect's site. At a charge of +3, it has 6 O at 2.03 to 2.33 Å, where Y had 8 O at 2.29 to 2.52 Å (of which 2 O are now 2.77 Å away), and lies 0.7 Å off the site, and one O atom has moved 1.6 Å off its site. At a charge of 0 the defect has the localised hole. It is shared by two O, which close from 2.49 to 2.19 Å and hold 51% and 32% of its orbital.", "At a charge of 0 the defect can capture an electron from the conduction-band bottom, which frees 4.73 eV. The atoms then move, by 3.4 amu^½ Å in mass-weighted distance, and give 1.37 eV to phonons, so the emission peaks at 3.36 eV. Of that relaxation, 0.32 eV is the correction for the cell's size, mostly for the ions' polarisation beyond it. The motion and its forces are only those within the cell. By the forces that set off that motion, the phonons' mean energy is 57 meV, and so the Huang–Rhys factor is 24. That makes the band 0.66 eV wide at half its height in the cold, and 0.74 eV at 300 K. The two states' parabolas cross 2.1 eV up, which is the classical barrier to capture without light. Any error in HSE06's gap passes into these energies. Stiff modes rule the phonons' mean energy, so the Huang–Rhys factor is a lower bound. The electron is taken from its band's edge, though by this method it first traps itself in this crystal, by 0.49 eV, which would lower the zero-phonon line by as much. In our tests in GaN, this method's emission peaks were 0.15 to 0.9 eV too low.", "The closed shell at a charge of +1 came out unstable beside a stable open one, from whose structure it wasn't started. So a lower form or spin of it may have been missed, and its energy and levels aren't settled. By this method a hole also traps itself in the perfect crystal, by 0.50 eV, so no more than the rest of its depth binds it to the defect.", "These numbers aren't settled, and are only for information. The charges that came out stable are +3, +2, 0 and −1. With the Fermi level at the valence-band top, the formation energy came out at 2.71 eV at a charge of +1. Counted from the valence-band top, the runs put the level (+2/0) at 0.77 eV.", "O₂ is taken as no richer than at 1000 K and 1 bar, and all else is at 0 K. With the Fermi level less than 2.35 eV below the conduction-band bottom its energy is below zero, so it would form until it had pushed the Fermi level back.", "The level (+3/+2) lies inside r²SCAN's own valence band, and would leave the gap if it moved with that edge to HSE06's. By this method, the last hole at a charge of +3 is bound hardly more deeply, if at all, than one that traps itself in the perfect crystal, which gains 0.50 eV with its self-interaction avoided. So it may belong or pass to the host, and that charge may not be stable. Its structure at a charge of +1 isn't described here, and may differ by bonds that are broken or made. This Mg has no valence electron left to give once the defect's charge is −1, so at +3 the further holes are on the host's atoms, some of which may have formed a new bond. Only the nearest neighbours are listed, so longer bonds may be left out. In such a compound of Ta, HSE06's gap may be too wide as well as too narrow, and the levels' depths err with it. The edges' error also passes into the formation energies of charged states, and of those with a shallow or localised carrier."]}, "run_times": {"this_property": ["Our DFT code, r²SCAN single point (12 atoms, 72 k-points): 7 s on 4 vCPUs (AMD EPYC).", "Our DFT code, HSE06 single point with band energies (12 atoms, 40 k-points, bands at 4 k-points): 84 s on 16 vCPUs (Intel Xeon).", "Our DFT code, r²SCAN single point with band energies (12 atoms, 126 k-points, bands at 4 k-points): 8 s on 4 vCPUs (AMD EPYC).", "Our DFT code, r²SCAN DFPT Γ-point phonons, permittivity and Born charges with their ground state (12 atoms, 72 k-points, further k-points of its own for the field's response): 16 s on 16 vCPUs (AMD EPYC).", "pydefect, finite-size charge corrections, 24 runs: 2 to 4 s each on 4 vCPUs, summing to 62 s.", "Its runs, timed or not, include those on the perfect crystal, and any on an element, but not those behind its hull of competing phases."]}}